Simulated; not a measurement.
{"formula": "Ga2TaSbO8", "space_group": "Cmmm", "property": "lattice thermal conductivity", "of": {"temperature_K": 600}, "method": {"name": "the phonons' Boltzmann equation with three-phonon, four-phonon and isotope scattering, and wave-like tunnelling between branches, on forces from r²SCAN", "program": "The DFT code, phono3py 4.13 and FourPhonon 1.3, with our own scripts for the force constants", "known_error": "In our test of r²SCAN near 300 K on 7 crystals with such strongly damped phonons, it was typically a factor of 1.4 from the measured value, and mostly too low."}, "notes": ["The crystal is taken as perfectly ordered, and any mixing of its elements on one kind of site, as in a solid solution, would usually lower the conductivity, and greatly if their masses differ widely.", "The conductivity is a mean over directions, for the perfect lattice as it is at 0 K, whether or not that survives to this temperature.", "The force constants were fitted to the forces in 118 randomly displaced supercells, with Born charges found by perturbation theory with r²SCAN.", "The strongest bonds set the cubic forces' share, which says little of a loosely held atom.", "The carriers' medians are weighted by the heat that each mode carries, and that of the free path needn't be the product of the other two. These medians follow whichever modes still carry the heat, so more scattering can raise them.", "Branches are counted from the lowest at each wavevector.", "The phonons' mesh has 686 wavevectors, and a listed mode's share of the heat is that of all its equivalent wavevectors together. The modes nearest Γ also stand for the longer waves that the mesh misses, so their shares, and those of the lowest frequencies, depend on the mesh.", "Tunnelling between branches is in the conductivity, and is left out of the shares of the heat and of the medians.", "Wavevectors q are in the reciprocal axes of the conventional cell.", "The values leave out spin–orbit coupling.", "The remaining notes are on the crystal's structure and ground state.", "The gap in r²SCAN is typically 20 to 30% too narrow, by our tests."], "caution": "Some of these results are doubtful; see the notes after them.", "values": {"conductivity_W_per_m_K": 6.6, "conductivity_by_axis_W_per_m_K": {"a": 6.6, "b": 4.8, "c": 8.3}, "isotopically_pure_conductivity_W_per_m_K": 6.6, "conductivity_in_100_nm_grains_W_per_m_K": 5.2, "conductivity_by_axis_within_one_100_nm_grain_W_per_m_K": {"a": 5.2, "b": 3.6, "c": 7.0}, "frequency_below_which_heat_is_carried_in_100_nm_grains_cm-1": {"50%": 119, "90%": 308}, "percent_of_heat_by_the_lowest_three_branches_in_100_nm_grains": 47, "lattice_thermal_diffusivity_mm2_per_s": 1.9, "isochoric_heat_capacity_MJ_per_m3_K": 3.51, "heat_carriers": {"median_free_path_nm": 10, "median_speed_km_per_s": 3.3, "median_lifetime_ps": 3.0, "percent_of_heat_capacity_that_carries_half_the_heat": 1.5}, "frequency_below_which_heat_is_carried_cm-1": {"50%": 95, "90%": 284}, "percent_of_heat_by_frequency_cm-1": {"0 to 50": 17, "50 to 100": 35, "100 to 150": 17, "150 to 200": 12, "200 to 250": 5, "250 to 300": 5, "300 to 350": 3, "350 to 400": 2, "over 400": 4}, "percent_of_heat_by_branch": {"1": 17, "2": 19, "3": 19, "4": 12, "5": 6, "6": 3, "7 to 36": 23}, "modes_that_carry_the_most_heat": [{"branch": 3, "at": "q = (0, 0, 1/7)", "equivalent_wavevectors": 2, "frequency_cm-1": 63, "speed_km_per_s": 7.9, "lifetime_ps": 17, "percent_of_heat": 3.3}, {"branch": 3, "at": "q = (1/7, 1/7, 0)", "equivalent_wavevectors": 4, "frequency_cm-1": 68, "speed_km_per_s": 7.6, "lifetime_ps": 10, "percent_of_heat": 3.0}, {"branch": 2, "at": "q = (0, 1/7, 0)", "equivalent_wavevectors": 2, "frequency_cm-1": 29, "speed_km_per_s": 3.9, "lifetime_ps": 66, "percent_of_heat": 2.9}, {"branch": 1, "at": "q = (0, 1/7, 0)", "equivalent_wavevectors": 2, "frequency_cm-1": 19, "speed_km_per_s": 2.6, "lifetime_ps": 120, "percent_of_heat": 2.4}, {"branch": 2, "at": "q = (1/7, 0, 1/7)", "equivalent_wavevectors": 4, "frequency_cm-1": 55, "speed_km_per_s": 4.9, "lifetime_ps": 19, "percent_of_heat": 2.3}, {"branch": 3, "at": "q = (1/7, 0, 0)", "equivalent_wavevectors": 2, "frequency_cm-1": 64, "speed_km_per_s": 8.3, "lifetime_ps": 9.2, "percent_of_heat": 1.9}, {"branch": 4, "at": "q = (1/7, 0, 1/7)", "equivalent_wavevectors": 4, "frequency_cm-1": 80, "speed_km_per_s": 7.1, "lifetime_ps": 7.1, "percent_of_heat": 1.8}, {"branch": 4, "at": "q = (1/7, 1/7, 1/7)", "equivalent_wavevectors": 8, "frequency_cm-1": 91, "speed_km_per_s": 6.4, "lifetime_ps": 4.3, "percent_of_heat": 1.6}], "heat_capacity_weighted_anharmonic_linewidth_percent_of_frequency": 4.2, "cubic_forces_at_classical_thermal_displacements_percent_of_harmonic": 19, "four_phonon_percent_of_heat_carrying_phonons_scattering": 14, "tunnelling_percent_of_conductivity": 12}, "structure": {"cell": {"a": 6.42, "b": 6.611, "c": 6.118}, "sites": [["Ga", "4k", 0, 0, 0.2489], ["Ta", "2b", 0.5, 0, 0], ["Sb", "2c", 0.5, 0, 0.5], ["O", "4g", 0.1947, 0, 0], ["O", "4h", 0.195, 0, 0.5], ["O", "8n", 0, 0.3047, 0.2494]], "relaxed_in": "r²SCAN", "starting_structure": "a calculated one from the Alexandria database"}, "ground_state": {"method": "r²SCAN", "program": "dft", "energy_above_hull_meV_per_atom": 43, "magnetic_order": "none"}, "notes_on_the_results": {"notes": ["The conductivity would be 15% higher without four-phonon scattering, and 1% higher in the relaxation-time approximation.", "Our own correction for the longest sound waves, which phono3py's mesh samples poorly, gives 10% of the conductivity.", "The grains' walls are taken to scatter every phonon. The conductivity in grains includes 0.79 W/(m K) of tunnelling, which was calculated again with the walls' scattering added to the modes' widths. The values by axis within one grain include tunnelling.", "Tunnelling isn't calculated again for the mean values without four-phonon scattering and with one isotope of each element, but is held at 0.79 W/(m K).", "By the fitted force constants, the lowest optical mode at Γ is 65 cm⁻¹, moving the atoms mostly along b, with 50% of its kinetic energy on Ta and 43% on Sb; and the lowest mode of the waves that double the cell, at the zone-boundary point q = (1, 0, 0), is 25 cm⁻¹, moving the atoms mostly along b, with 72% of its kinetic energy on Ta and 14% on Sb. Under 40 cm⁻¹ the fit can be off by tens of cm⁻¹, and can hide a weak instability. A mode can be low because its atoms are heavy, so these shares needn't show which atom is held most loosely.", "At 600 K its phonons are strongly damped. Heat then also shifts their frequencies, which is left out, and can change the value by a third or more.", "A separate calculation of its harmonic spectrum, by frozen waves, found no imaginary mode at its own wavevectors."]}, "run_times": {"this_property": ["Drawing of randomly displaced supercells: 2 s on 4 vCPUs (Intel Xeon).", "r²SCAN single point, 26 runs: from 6 s (60 atoms, 2×2×2 k-mesh) to 12 s (60 atoms, 12 k-points) on 16 vCPUs (AMD EPYC), summing to 3.9 min.", "r²SCAN single point, 96 runs: from 11 s (48 atoms, 4 k-points) to 27 s (60 atoms, 6 k-points) on 4 vCPUs (AMD EPYC), summing to 27 min.", "r²SCAN DFPT permittivity and Born charges with their ground state (12 atoms, 108 k-points, further k-points of its own for the field's response): 15 s on 16 vCPUs (AMD EPYC).", "phono3py and FourPhonon, phonon Boltzmann transport with three-phonon scattering and randomly sampled four-phonon processes, after a fit of force constants to given forces (12 atoms, 686 three-phonon q-points): 4.0 min on 16 vCPUs (AMD EPYC).", "Together these used 4.0 vCPU-hours."]}}